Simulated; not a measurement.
{"formula": "LaMgAl11O19", "space_group": "P6_3mc", "property": "infrared spectrum", "method": {"name": "r²SCAN, from the harmonic vibrations at Γ and the Born charges", "program": "dft", "known_error": "In our tests of r²SCAN on 200 measured infrared and Raman lines of 41 crystals, half of the frequencies were within 1.6% and nine in ten within 7%, soft ones worst, but no intensity was compared with a measurement."}, "notes": ["By symmetry, the optical modes are 32E2, seen in Raman spectra alone; 24A1 + 31E1, seen in both Raman and infrared spectra; and 7A2 + 25B1 + 7B2, seen in neither.", "Only a few kinds of bond are examined in naming a mode's motion, so it may also stretch others.", "The lines are at their harmonic, transverse frequencies. Stability away from Γ wasn't calculated. Intensities are areas, averaged over directions and for a mole of the formula as it's written. A relative one has the largest as 100, and is null where symmetry forbids the line. Brackets give the direction of the field that is absorbed. Only the main shares of the kinetic energy are given.", "The remaining notes are on the crystal's structure and ground state.", "The gap in r²SCAN is typically 20 to 30% too narrow, by our tests."], "structure": {"cell": {"a": 5.587, "c": 22.082}, "sites": [["La", "2b", "1/3", "2/3", 0.0005], ["Mg", "2b", "1/3", "2/3", 0.2759], ["Al", "2a", 0, 0, 0.252], ["Al", "2a", 0, 0, 0.4859], ["Al", "2b", "1/3", "2/3", 0.4374], ["Al", "2b", "1/3", "2/3", 0.5585], ["Al", "2b", "1/3", "2/3", 0.7233], ["Al", "6c", 0.1668, 0.8332, 0.8561], ["Al", "6c", 0.1685, 0.8315, 0.1411], ["O", "2a", 0, 0, 0.1037], ["O", "2a", 0, 0, 0.4026], ["O", "2b", "1/3", "2/3", 0.1871], ["O", "2b", "1/3", "2/3", 0.8051], ["O", "6c", 0.148, 0.852, 0.3054], ["O", "6c", 0.1566, 0.8434, 0.6983], ["O", "6c", 0.1805, 0.8195, 0.4981], ["O", "6c", 0.4935, 0.5065, 0.9002], ["O", "6c", 0.4963, 0.5037, 0.0972]], "relaxed_in": "r²SCAN", "starting_structure": "a calculated one from the Materials Project"}, "values": {"infrared_active_lines": 55, "strongest_line_cm-1": 431, "its_intensity_km_per_mol": 3358, "total_intensity_km_per_mol": 25059, "highest_polar_longitudinal_frequency_cm-1": 887, "lines": [{"frequency_cm-1": 67, "symmetry": "E2", "relative_intensity": null, "raman_active": true, "kinetic_energy": "La 60%, Al 20%, O 18%"}, {"frequency_cm-1": 76, "symmetry": "E2", "relative_intensity": null, "raman_active": true, "kinetic_energy": "Al 47%, O 46%"}, {"frequency_cm-1": 97, "symmetry": "E1 (⊥ c)", "relative_intensity": 12, "raman_active": true, "kinetic_energy": "La 78%"}, {"frequency_cm-1": 109, "symmetry": "B1", "relative_intensity": null, "raman_active": false, "kinetic_energy": "La 51%, Al 27%, O 20%"}, {"frequency_cm-1": 118, "symmetry": "E2", "relative_intensity": null, "raman_active": true, "kinetic_energy": "La 35%, O 35%, Al 29%"}, {"frequency_cm-1": 125, "symmetry": "B1", "relative_intensity": null, "raman_active": false, "kinetic_energy": "La 35%, Al 32%, O 32%"}, {"frequency_cm-1": 126, "symmetry": "A1 (∥ c)", "relative_intensity": 5, "raman_active": true, "kinetic_energy": "La 77%"}, {"frequency_cm-1": 134, "symmetry": "E1 (⊥ c)", "relative_intensity": 0, "raman_active": true, "kinetic_energy": "Al 50%, O 48%"}, {"frequency_cm-1": 183, "symmetry": "B2", "relative_intensity": null, "raman_active": false, "kinetic_energy": "O 85%, Al 15%"}, {"frequency_cm-1": 183, "symmetry": "A2", "relative_intensity": null, "raman_active": false, "kinetic_energy": "O 85%"}, {"frequency_cm-1": 188, "symmetry": "B1", "relative_intensity": null, "raman_active": false, "kinetic_energy": "Al 51%, O 35%"}, {"frequency_cm-1": 197, "symmetry": "E1 (⊥ c)", "relative_intensity": 5, "raman_active": true, "kinetic_energy": "O 57%, Al 39%"}, {"frequency_cm-1": 220, "symmetry": "E2", "relative_intensity": null, "raman_active": true, "kinetic_energy": "O 68%, Al 29%"}, {"frequency_cm-1": 235, "symmetry": "A1 (∥ c)", "relative_intensity": 8, "raman_active": true, "kinetic_energy": "Al 63%, O 34%"}, {"frequency_cm-1": 238, "symmetry": "E2", "relative_intensity": null, "raman_active": true, "kinetic_energy": "Al 50%, O 45%"}, {"frequency_cm-1": 241, "symmetry": "A2", "relative_intensity": null, "raman_active": false, "kinetic_energy": "Al 70%, O 30%"}, {"frequency_cm-1": 243, "symmetry": "B2", "relative_intensity": null, "raman_active": false, "kinetic_energy": "Al 70%, O 30%"}, {"frequency_cm-1": 252, "symmetry": "E1 (⊥ c)", "relative_intensity": 0, "raman_active": true, "kinetic_energy": "O 64%, Al 32%"}, {"frequency_cm-1": 271, "symmetry": "B2", "relative_intensity": null, "raman_active": false, "kinetic_energy": "Al 66%, O 34%"}, {"frequency_cm-1": 272, "symmetry": "A2", "relative_intensity": null, "raman_active": false, "kinetic_energy": "Al 67%, O 33%"}, {"frequency_cm-1": 278, "symmetry": "E2", "relative_intensity": null, "raman_active": true, "kinetic_energy": "Al 49%, O 49%"}, {"frequency_cm-1": 284, "symmetry": "E1 (⊥ c)", "relative_intensity": 2, "raman_active": true, "kinetic_energy": "O 53%, Al 38%"}, {"frequency_cm-1": 285, "symmetry": "A1 (∥ c)", "relative_intensity": 9, "raman_active": true, "kinetic_energy": "Al 37%, O 35%, Mg 28%"}, {"frequency_cm-1": 296, "symmetry": "B1", "relative_intensity": null, "raman_active": false, "kinetic_energy": "Al 74%"}, {"frequency_cm-1": 298, "symmetry": "E2", "relative_intensity": null, "raman_active": true, "kinetic_energy": "O 52%, Al 36%"}, {"frequency_cm-1": 302, "symmetry": "E1 (⊥ c)", "relative_intensity": 13, "raman_active": true, "kinetic_energy": "Al 62%, O 34%"}, {"frequency_cm-1": 315, "symmetry": "B1", "relative_intensity": null, "raman_active": false, "kinetic_energy": "Mg 49%, Al 29%, O 22%"}, {"frequency_cm-1": 318, "symmetry": "A1 (∥ c)", "relative_intensity": 1, "raman_active": true, "kinetic_energy": "Al 51%, O 30%, Mg 20%"}, {"frequency_cm-1": 320, "symmetry": "E1 (⊥ c)", "relative_intensity": 5, "raman_active": true, "kinetic_energy": "Al 70%, O 30%"}, {"frequency_cm-1": 320, "symmetry": "E2", "relative_intensity": null, "raman_active": true, "kinetic_energy": "Al 63%, O 22%, Mg 15%"}, {"frequency_cm-1": 323, "symmetry": "E2", "relative_intensity": null, "raman_active": true, "kinetic_energy": "O 48%, Al 38%"}, {"frequency_cm-1": 324, "symmetry": "E1 (⊥ c)", "relative_intensity": 6, "raman_active": true, "kinetic_energy": "O 37%, Mg 32%, Al 31%"}, {"frequency_cm-1": 337, "symmetry": "A1 (∥ c)", "relative_intensity": 3, "raman_active": true, "kinetic_energy": "Al 48%, Mg 27%, O 25%"}, {"frequency_cm-1": 337, "symmetry": "B2", "relative_intensity": null, "raman_active": false, "kinetic_energy": "O 93%"}, {"frequency_cm-1": 337, "symmetry": "A2", "relative_intensity": null, "raman_active": false, "kinetic_energy": "O 94%"}, {"frequency_cm-1": 341, "symmetry": "E2", "relative_intensity": null, "raman_active": true, "kinetic_energy": "Al 67%, O 32%"}, {"frequency_cm-1": 341, "symmetry": "E1 (⊥ c)", "relative_intensity": 1, "raman_active": true, "kinetic_energy": "Al 52%, O 45%"}, {"frequency_cm-1": 348, "symmetry": "A1 (∥ c)", "relative_intensity": 10, "raman_active": true, "kinetic_energy": "Al 65%, O 35%"}, {"frequency_cm-1": 349, "symmetry": "B1", "relative_intensity": null, "raman_active": false, "kinetic_energy": "Al 63%, O 32%"}, {"frequency_cm-1": 355, "symmetry": "E1 (⊥ c)", "relative_intensity": 13, "raman_active": true, "kinetic_energy": "Al 50%, O 50%"}, {"frequency_cm-1": 370, "symmetry": "E2", "relative_intensity": null, "raman_active": true, "kinetic_energy": "O 70%, Al 27%"}, {"frequency_cm-1": 378, "symmetry": "E1 (⊥ c)", "relative_intensity": 0, "raman_active": true, "kinetic_energy": "O 63%, Al 37%"}, {"frequency_cm-1": 386, "symmetry": "E2", "relative_intensity": null, "raman_active": true, "kinetic_energy": "O 55%, Al 45%"}, {"frequency_cm-1": 394, "symmetry": "E2", "relative_intensity": null, "raman_active": true, "kinetic_energy": "O 56%, Al 43%"}, {"frequency_cm-1": 394, "symmetry": "B1", "relative_intensity": null, "raman_active": false, "kinetic_energy": "Al 52%, O 40%"}, {"frequency_cm-1": 398, "symmetry": "E1 (⊥ c)", "relative_intensity": 3, "raman_active": true, "kinetic_energy": "O 74%, Al 26%"}, {"frequency_cm-1": 416, "symmetry": "E2", "relative_intensity": null, "raman_active": true, "kinetic_energy": "O 84%, Al 16%"}, {"frequency_cm-1": 417, "symmetry": "E1 (⊥ c)", "relative_intensity": 16, "raman_active": true, "kinetic_energy": "O 68%, Al 32%"}, {"frequency_cm-1": 417, "symmetry": "A2", "relative_intensity": null, "raman_active": false, "kinetic_energy": "O 97%"}, {"frequency_cm-1": 417, "symmetry": "B2", "relative_intensity": null, "raman_active": false, "kinetic_energy": "O 98%"}, {"frequency_cm-1": 425, "symmetry": "E1 (⊥ c)", "relative_intensity": 12, "raman_active": true, "kinetic_energy": "O 79%, Al 21%"}, {"frequency_cm-1": 427, "symmetry": "E2", "relative_intensity": null, "raman_active": true, "kinetic_energy": "O 60%, Al 38%"}, {"frequency_cm-1": 431, "symmetry": "A1 (∥ c)", "relative_intensity": 100, "raman_active": true, "kinetic_energy": "O 55%, Al 45%"}, {"frequency_cm-1": 434, "symmetry": "B1", "relative_intensity": null, "raman_active": false, "kinetic_energy": "O 54%, Al 45%"}, {"frequency_cm-1": 440, "symmetry": "E2", "relative_intensity": null, "raman_active": true, "kinetic_energy": "O 55%, Al 44%"}, {"frequency_cm-1": 440, "symmetry": "E1 (⊥ c)", "relative_intensity": 0, "raman_active": true, "kinetic_energy": "O 63%, Al 37%"}, {"frequency_cm-1": 446, "symmetry": "E2", "relative_intensity": null, "raman_active": true, "kinetic_energy": "O 68%, Al 30%"}, {"frequency_cm-1": 455, "symmetry": "B1", "relative_intensity": null, "raman_active": false, "kinetic_energy": "O 83%, Al 16%"}, {"frequency_cm-1": 456, "symmetry": "A1 (∥ c)", "relative_intensity": 21, "raman_active": true, "kinetic_energy": "O 72%, Al 27%"}, {"frequency_cm-1": 464, "symmetry": "E1 (⊥ c)", "relative_intensity": 67, "raman_active": true, "kinetic_energy": "O 58%, Al 41%"}, {"frequency_cm-1": 465, "symmetry": "E1 (⊥ c)", "relative_intensity": 29, "raman_active": true, "kinetic_energy": "O 65%, Al 32%"}, {"frequency_cm-1": 471, "symmetry": "E2", "relative_intensity": null, "raman_active": true, "kinetic_energy": "O 72%, Al 26%"}, {"frequency_cm-1": 492, "symmetry": "A1 (∥ c)", "relative_intensity": 21, "raman_active": true, "kinetic_energy": "O 70%, Al 27%"}, {"frequency_cm-1": 506, "symmetry": "E2", "relative_intensity": null, "raman_active": true, "kinetic_energy": "O 60%, Al 39%", "motion": "stretches Al–O"}, {"frequency_cm-1": 509, "symmetry": "A1 (∥ c)", "relative_intensity": 3, "raman_active": true, "kinetic_energy": "Al 77%, O 23%"}, {"frequency_cm-1": 512, "symmetry": "E1 (⊥ c)", "relative_intensity": 34, "raman_active": true, "kinetic_energy": "O 53%, Al 45%", "motion": "stretches Al–O"}, {"frequency_cm-1": 516, "symmetry": "E1 (⊥ c)", "relative_intensity": 2, "raman_active": true, "kinetic_energy": "O 58%, Al 40%", "motion": "stretches Al–O"}, {"frequency_cm-1": 526, "symmetry": "B1", "relative_intensity": null, "raman_active": false, "kinetic_energy": "Al 57%, O 42%"}, {"frequency_cm-1": 528, "symmetry": "E2", "relative_intensity": null, "raman_active": true, "kinetic_energy": "O 53%, Al 44%", "motion": "stretches Al–O"}, {"frequency_cm-1": 536, "symmetry": "B2", "relative_intensity": null, "raman_active": false, "kinetic_energy": "O 83%, Al 17%", "motion": "stretches Al–O"}, {"frequency_cm-1": 536, "symmetry": "A2", "relative_intensity": null, "raman_active": false, "kinetic_energy": "O 83%, Al 17%", "motion": "stretches Al–O"}, {"frequency_cm-1": 540, "symmetry": "E2", "relative_intensity": null, "raman_active": true, "kinetic_energy": "O 71%, Al 29%", "motion": "stretches Al–O"}, {"frequency_cm-1": 541, "symmetry": "E1 (⊥ c)", "relative_intensity": 56, "raman_active": true, "kinetic_energy": "O 69%, Al 31%", "motion": "stretches Al–O"}, {"frequency_cm-1": 547, "symmetry": "B1", "relative_intensity": null, "raman_active": false, "kinetic_energy": "O 57%, Al 33%"}, {"frequency_cm-1": 550, "symmetry": "A1 (∥ c)", "relative_intensity": 0, "raman_active": true, "kinetic_energy": "O 67%, Al 31%"}, {"frequency_cm-1": 558, "symmetry": "B1", "relative_intensity": null, "raman_active": false, "kinetic_energy": "O 77%, Al 22%"}, {"frequency_cm-1": 561, "symmetry": "A2", "relative_intensity": null, "raman_active": false, "kinetic_energy": "O 77%, Al 23%", "motion": "stretches Al–O"}, {"frequency_cm-1": 561, "symmetry": "B2", "relative_intensity": null, "raman_active": false, "kinetic_energy": "O 77%, Al 23%", "motion": "stretches Al–O"}, {"frequency_cm-1": 567, "symmetry": "A1 (∥ c)", "relative_intensity": 10, "raman_active": true, "kinetic_energy": "O 77%, Al 17%"}, {"frequency_cm-1": 575, "symmetry": "E1 (⊥ c)", "relative_intensity": 39, "raman_active": true, "kinetic_energy": "Al 48%, O 45%"}, {"frequency_cm-1": 577, "symmetry": "E2", "relative_intensity": null, "raman_active": true, "kinetic_energy": "Al 58%, O 26%, Mg 16%"}, {"frequency_cm-1": 581, "symmetry": "E2", "relative_intensity": null, "raman_active": true, "kinetic_energy": "O 78%, Al 22%"}, {"frequency_cm-1": 581, "symmetry": "E1 (⊥ c)", "relative_intensity": 9, "raman_active": true, "kinetic_energy": "O 60%, Al 30%"}, {"frequency_cm-1": 587, "symmetry": "E2", "relative_intensity": null, "raman_active": true, "kinetic_energy": "O 63%, Al 36%", "motion": "stretches Al–O"}, {"frequency_cm-1": 589, "symmetry": "E1 (⊥ c)", "relative_intensity": 52, "raman_active": true, "kinetic_energy": "O 66%, Al 33%", "motion": "stretches Al–O"}, {"frequency_cm-1": 591, "symmetry": "B1", "relative_intensity": null, "raman_active": false, "kinetic_energy": "O 66%, Al 32%", "motion": "stretches Al–O"}, {"frequency_cm-1": 597, "symmetry": "A1 (∥ c)", "relative_intensity": 1, "raman_active": true, "kinetic_energy": "O 73%, Al 25%", "motion": "stretches Al–O"}, {"frequency_cm-1": 615, "symmetry": "E1 (⊥ c)", "relative_intensity": 2, "raman_active": true, "kinetic_energy": "O 54%, Al 44%"}, {"frequency_cm-1": 615, "symmetry": "B1", "relative_intensity": null, "raman_active": false, "kinetic_energy": "O 77%, Al 22%", "motion": "stretches Al–O"}, {"frequency_cm-1": 615, "symmetry": "E2", "relative_intensity": null, "raman_active": true, "kinetic_energy": "O 55%, Al 43%"}, {"frequency_cm-1": 629, "symmetry": "A1 (∥ c)", "relative_intensity": 1, "raman_active": true, "kinetic_energy": "Al 60%, O 39%", "motion": "stretches Al–O"}, {"frequency_cm-1": 635, "symmetry": "B1", "relative_intensity": null, "raman_active": false, "kinetic_energy": "Al 53%, O 46%", "motion": "stretches Al–O"}, {"frequency_cm-1": 646, "symmetry": "E1 (⊥ c)", "relative_intensity": 40, "raman_active": true, "kinetic_energy": "O 89%", "motion": "stretches Al–O"}, {"frequency_cm-1": 649, "symmetry": "E2", "relative_intensity": null, "raman_active": true, "kinetic_energy": "O 90%", "motion": "stretches Al–O"}, {"frequency_cm-1": 659, "symmetry": "E2", "relative_intensity": null, "raman_active": true, "kinetic_energy": "O 79%, Al 21%", "motion": "stretches Al–O"}, {"frequency_cm-1": 661, "symmetry": "E1 (⊥ c)", "relative_intensity": 12, "raman_active": true, "kinetic_energy": "O 80%, Al 19%", "motion": "stretches Al–O"}, {"frequency_cm-1": 665, "symmetry": "A1 (∥ c)", "relative_intensity": 9, "raman_active": true, "kinetic_energy": "O 64%, Al 35%", "motion": "stretches Al–O"}, {"frequency_cm-1": 671, "symmetry": "A1 (∥ c)", "relative_intensity": 6, "raman_active": true, "kinetic_energy": "Al 80%, O 18%", "motion": "stretches Al–O"}, {"frequency_cm-1": 673, "symmetry": "B1", "relative_intensity": null, "raman_active": false, "kinetic_energy": "Al 62%, O 37%", "motion": "stretches Al–O"}, {"frequency_cm-1": 681, "symmetry": "E2", "relative_intensity": null, "raman_active": true, "kinetic_energy": "O 82%, Al 18%", "motion": "stretches Al–O"}, {"frequency_cm-1": 682, "symmetry": "E1 (⊥ c)", "relative_intensity": 6, "raman_active": true, "kinetic_energy": "O 81%, Al 18%", "motion": "stretches Al–O"}, {"frequency_cm-1": 684, "symmetry": "B1", "relative_intensity": null, "raman_active": false, "kinetic_energy": "Al 79%, O 20%", "motion": "stretches Al–O"}, {"frequency_cm-1": 695, "symmetry": "E2", "relative_intensity": null, "raman_active": true, "kinetic_energy": "O 88%", "motion": "stretches Al–O"}, {"frequency_cm-1": 695, "symmetry": "E1 (⊥ c)", "relative_intensity": 0, "raman_active": true, "kinetic_energy": "O 87%", "motion": "stretches Al–O"}, {"frequency_cm-1": 706, "symmetry": "E2", "relative_intensity": null, "raman_active": true, "kinetic_energy": "O 81%", "motion": "stretches Al–O"}, {"frequency_cm-1": 707, "symmetry": "E1 (⊥ c)", "relative_intensity": 21, "raman_active": true, "kinetic_energy": "O 78%, Al 15%", "motion": "stretches Al–O"}, {"frequency_cm-1": 712, "symmetry": "E1 (⊥ c)", "relative_intensity": 3, "raman_active": true, "kinetic_energy": "O 78%, Al 21%", "motion": "stretches Al–O"}, {"frequency_cm-1": 714, "symmetry": "A1 (∥ c)", "relative_intensity": 11, "raman_active": true, "kinetic_energy": "O 66%, Al 34%", "motion": "stretches Al–O"}, {"frequency_cm-1": 715, "symmetry": "E2", "relative_intensity": null, "raman_active": true, "kinetic_energy": "O 75%, Al 23%", "motion": "stretches Al–O"}, {"frequency_cm-1": 723, "symmetry": "B1", "relative_intensity": null, "raman_active": false, "kinetic_energy": "O 77%, Al 23%", "motion": "stretches Al–O"}, {"frequency_cm-1": 738, "symmetry": "E2", "relative_intensity": null, "raman_active": true, "kinetic_energy": "O 64%, Al 36%", "motion": "stretches Al–O"}, {"frequency_cm-1": 739, "symmetry": "E1 (⊥ c)", "relative_intensity": 35, "raman_active": true, "kinetic_energy": "O 64%, Al 36%", "motion": "stretches Al–O"}, {"frequency_cm-1": 743, "symmetry": "A1 (∥ c)", "relative_intensity": 22, "raman_active": true, "kinetic_energy": "O 63%, Al 37%", "motion": "stretches Al–O"}, {"frequency_cm-1": 762, "symmetry": "B1", "relative_intensity": null, "raman_active": false, "kinetic_energy": "O 90%", "motion": "stretches Al–O"}, {"frequency_cm-1": 766, "symmetry": "A1 (∥ c)", "relative_intensity": 3, "raman_active": true, "kinetic_energy": "O 87%", "motion": "stretches Al–O"}, {"frequency_cm-1": 774, "symmetry": "A1 (∥ c)", "relative_intensity": 4, "raman_active": true, "kinetic_energy": "O 93%", "motion": "stretches Al–O"}, {"frequency_cm-1": 777, "symmetry": "B1", "relative_intensity": null, "raman_active": false, "kinetic_energy": "O 93%", "motion": "stretches Al–O"}, {"frequency_cm-1": 793, "symmetry": "B1", "relative_intensity": null, "raman_active": false, "kinetic_energy": "O 90%", "motion": "stretches Al–O"}, {"frequency_cm-1": 802, "symmetry": "A1 (∥ c)", "relative_intensity": 2, "raman_active": true, "kinetic_energy": "O 92%", "motion": "stretches Al–O"}, {"frequency_cm-1": 813, "symmetry": "A1 (∥ c)", "relative_intensity": 0, "raman_active": true, "kinetic_energy": "O 91%"}, {"frequency_cm-1": 815, "symmetry": "B1", "relative_intensity": null, "raman_active": false, "kinetic_energy": "O 94%"}, {"frequency_cm-1": 829, "symmetry": "A1 (∥ c)", "relative_intensity": 0, "raman_active": true, "kinetic_energy": "O 79%, Al 17%", "motion": "stretches Al–O"}, {"frequency_cm-1": 833, "symmetry": "B1", "relative_intensity": null, "raman_active": false, "kinetic_energy": "O 80%, Al 17%", "motion": "stretches Al–O"}, {"frequency_cm-1": 859, "symmetry": "B1", "relative_intensity": null, "raman_active": false, "kinetic_energy": "O 62%, Al 37%", "motion": "stretches Al–O"}, {"frequency_cm-1": 866, "symmetry": "A1 (∥ c)", "relative_intensity": 0, "raman_active": true, "kinetic_energy": "O 63%, Al 37%", "motion": "stretches Al–O"}, {"frequency_cm-1": 888, "symmetry": "B1", "relative_intensity": null, "raman_active": false, "kinetic_energy": "O 58%, Al 40%", "motion": "stretches Al–O"}]}, "ground_state": {"method": "r²SCAN", "program": "dft", "energy_above_hull_meV_per_atom": 0, "magnetic_order": "none"}, "notes_on_the_results": {"notes": ["The Born charges, as means over directions and each element's atoms, are 4.15 for La, 2.11 for Mg, 2.89 for Al and −2.01 for O. A line's dipole needn't follow from the mean Born charges, since their principal values run from −2.46 to −1.63 for O."]}, "run_times": {"this_property": ["r²SCAN DFPT Γ-point phonons, permittivity and Born charges with their ground state (64 atoms, 16 k-points, further k-points of its own for the field's response): 4.4 min on 16 vCPUs (Intel Xeon)."]}}